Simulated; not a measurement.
{"formula": "Ba4ZrN4", "space_group": "P-1", "property": "Bader charges", "method": {"name": "r²SCAN, with Bader's analysis of the density", "program": "our DFT code", "known_error": "In our tests on over 100 crystals, our DFT code's and VASP's mean charges of an element differed by 0.01 e in the median, and by about 0.3 e at most, in perchlorates, where our DFT code's match a calculation with all the electrons."}, "notes": ["A Bader charge is not an oxidation state: in a salt it's usually smaller, and in an alloy it also counts how the atoms share the space.", "Our own script averages the atoms' charges, and gives any maximum of the density on a bond between two like atoms of a non-metal or metalloid to those atoms.", "The remaining notes are on the crystal's structure and ground state.", "The gap in r²SCAN is typically 20 to 30% too narrow, by our tests."], "values": {"mean_charges_e": {"Ba": 1.3, "Zr": 2.1, "N": -1.83}, "mean_basin_volumes_Å3": {"Ba": 27.0, "Zr": 14.0, "N": 20.3}}, "structure": {"cell": {"a": 6.857, "b": 6.87, "c": 9.99, "alpha": 71.71, "beta": 78.7, "gamma": 65.79}, "sites": [["Ba", "2i", 0.2152, 0.4766, 0.118], ["Ba", "2i", 0.2367, 0.9204, 0.3378], ["Ba", "2i", 0.2453, 0.2618, 0.5351], ["Ba", "2i", 0.2824, 0.008, 0.9368], ["Zr", "2i", 0.2801, 0.6578, 0.7419], ["N", "2i", 0.0366, 0.8265, 0.8725], ["N", "2i", 0.1114, 0.6786, 0.5785], ["N", "2i", 0.4486, 0.3462, 0.8746], ["N", "2i", 0.487, 0.832, 0.6858]], "relaxed_in": "r²SCAN", "starting_structure": "a calculated one from the Materials Project"}, "ground_state": {"method": "r²SCAN", "program": "our DFT code", "energy_above_hull_meV_per_atom": 20, "magnetic_order": "none"}, "run_times": {"this_property": ["Our DFT code, r²SCAN single point with Bader charges (18 atoms, 120 k-points): 18 s on 16 vCPUs (AMD EPYC)."]}}